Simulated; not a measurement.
{"formula": "Sc2Ru3Si4", "space_group": "C2/c", "property": "orbital make-up of the electronic states", "method": {"name": "r²SCAN, with Löwdin's projections of the states", "program": "our DFT code", "known_error": "In our tests on 61 crystals, our DFT code and VASP agreed within 0.05 eV on a centre and 1 point on a share nine times in ten, but another choice of orbitals often changes a share by 10 to 60% of itself, and typically moves a centre by 0.1 eV, or by 0.3 for an early metal's d and 0.7 for a metal's p."}, "notes": ["Our DFT code projects the states on free atoms' orbitals, made orthogonal by Löwdin's method, and our own script averages over energy, so counts and shares are approximate.", "A shell's centre is the mean energy of the middle 80% of its filled states, over all its element's atoms, and its marks are the means around their 10% and 90% points. Its count includes its share of the bonds, so a formally empty shell has one too.", "Energies are from the Fermi level, and states are counted down to −12 eV, or −17 for Sc 3d and Si 3p. A shell may have gaps between its marks, so its centre is a mean and needn't be a level. Weight in a distant band can pull a mark far out, and the centre too.", "Densities of states are of both spins, and are converged to about 5%, except beside narrow peaks and in dips. Those at the Fermi level are averaged over about 0.1 eV, so beside a steep edge they take in its tail.", "The rest of the states lies in shells that aren't named, such as most elements' outer s, or in no orbital, as between the atoms. Most metals' empty p shells aren't projected on, so their neighbours' counts and shares take in part of that weight.", "The d shell of Sc is wide enough to take in part of the neighbours' states, so its weight in the filled states and at the Fermi level can be too high."], "structure": {"cell": {"a": 19.034, "b": 5.279, "c": 13.334, "beta": 127.79}, "sites": [["Sc", "8f", 0.0728, 0.1321, 0.1447], ["Sc", "8f", 0.1647, 0.3729, 0.8612], ["Ru", "8f", 0.0189, 0.3786, 0.9137], ["Ru", "8f", 0.1223, 0.1263, 0.4319], ["Ru", "8f", 0.2393, 0.0918, 0.7172], ["Si", "4e", 0, 0.3704, 0.25], ["Si", "4e", 0, 0.8808, 0.25], ["Si", "8f", 0.1143, 0.3625, 0.6075], ["Si", "8f", 0.1723, 0.2487, 0.0676], ["Si", "8f", 0.2366, 0.1237, 0.3999]], "relaxed_in": "r²SCAN", "starting_structure": "a measured one from the Crystallography Open Database"}, "values": {"filled_shells": {"Sc 3d": {"electrons_per_atom": 1.9, "centre_eV": -2.43, "lower_mark_eV": -6.7, "upper_mark_eV": -0.4}, "Ru 4d": {"electrons_per_atom": 7.5, "centre_eV": -2.93, "lower_mark_eV": -5.7, "upper_mark_eV": -1.0}, "Si 3p": {"electrons_per_atom": 2.8, "centre_eV": -4.09, "lower_mark_eV": -7.5, "upper_mark_eV": -1.4}}, "states_at_the_fermi_level_per_eV_per_atom": 0.43, "mean_states_per_eV_per_atom_in_ranges_from_the_fermi_level": {"−1.5 to 0 eV": 0.55, "−0.3 to 0 eV": 0.37, "0 to 0.3 eV": 0.34, "0 to 1.5 eV": 0.44}, "shares_at_the_fermi_level_percent": {"Ru 4d": 42, "Sc 3d": 32, "Si 3p": 17, "the rest": 9}, "states_at_the_fermi_level_per_eV_per_atom_of_its_element": {"Sc 3d": 0.61, "Ru 4d": 0.54, "Si 3p": 0.17}}, "ground_state": {"method": "r²SCAN", "program": "our DFT code", "energy_above_hull_meV_per_atom": 0, "magnetic_order": "none"}, "notes_on_the_results": {"notes": ["Within 1.5 eV of the Fermi level the density of states, per eV and atom and averaged over about 0.1 eV, is highest (0.79) at −1.40 eV. Within 1.5 eV of the Fermi level it is lowest (0.032) at +0.45 eV."]}, "run_times": {"this_property": ["Our DFT code, r²SCAN single point with density of states (36 atoms, 7×7×7 k-mesh, 14×14×14 k-mesh for the density of states): 13 min on 16 vCPUs (AMD EPYC)."]}}